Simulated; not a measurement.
{"formula": "SrRu2O6", "space_group": "P-31m", "property": "lattice thermal conductivity", "of": {"temperature_K": 600}, "method": {"name": "the phonons' Boltzmann equation with three-phonon, four-phonon and isotope scattering but none by spins, and wave-like tunnelling between branches, on forces from r²SCAN", "program": "The DFT code, phono3py 4.13 and FourPhonon 1.3, with our own scripts for the force constants", "known_error": "In our test of r²SCAN near 300 K on 44 crystals that are bonded in three dimensions, it lay typically 13% above single crystals' measured values and 50% above polycrystals', and one in ten was off by a factor of 2. None of those was a metal or a magnet, or held hydrogen."}, "notes": ["The crystal is taken as perfectly ordered, and any mixing of its elements on one kind of site, as in a solid solution, would usually lower the conductivity, and greatly if their masses differ widely.", "The conductivity is a mean over directions, for the perfect lattice as it is at 0 K, whether or not that survives to this temperature.", "The force constants were fitted to the forces in 52 randomly displaced supercells, with Born charges found by perturbation theory with PBEsol+U, on the crystal as relaxed in that.", "The forces are those of its antiferromagnetic order at 0 K. Heat that the spins carry is left out, and so is their scattering of phonons. In our test at 300 K, MnF₂, MnO and MnTe, and NiO and Fe₂O₃ with a U, came out at 0.7 to 1.4 times their measured conductivities, but Cr₂O₃ at 3.4 times.", "The strongest bonds set the cubic forces' share, which says little of a loosely held atom.", "The carriers' medians are weighted by the heat that each mode carries, and that of the free path needn't be the product of the other two. These medians follow whichever modes still carry the heat, so more scattering can raise them.", "The carriers' speed along a direction is only its part that way, and the figures that name no direction are of the mean.", "Branches are counted from the lowest at each wavevector.", "The phonons' mesh has 1,331 wavevectors, and a listed mode's share of the heat is that of all its equivalent wavevectors together. The modes nearest Γ also stand for the longer waves that the mesh misses, so their shares, and those of the lowest frequencies, depend on the mesh.", "Tunnelling between branches is in the conductivity, and is left out of the shares of the heat and of the medians. Tunnelling isn't calculated again for any figure in grains, with one isotope or without four-phonon scattering.", "The grains' walls are taken to scatter every phonon.", "The heat capacity and the diffusivity too are the vibrations' alone.", "Wavevectors q are in the reciprocal axes of the conventional cell.", "The remaining notes are on the crystal's structure and ground state.", "r²SCAN can choose the wrong magnetic order, or give one to a crystal that really has none."], "caution": "The crystal's structure or ground state is in some doubt; see the notes after the results.", "values": {"conductivity_W_per_m_K": 3.5, "conductivity_by_axis_W_per_m_K": {"a": 4.3, "b": 4.3, "c": 1.9}, "isotopically_pure_conductivity_W_per_m_K": 3.5, "conductivity_in_100_nm_grains_W_per_m_K": 3.0, "lattice_thermal_diffusivity_mm2_per_s": 1.3, "isochoric_heat_capacity_MJ_per_m3_K": 2.79, "heat_carriers": {"median_free_path_nm": 9.3, "median_speed_km_per_s": 2.6, "median_lifetime_ps": 3.9, "percent_of_heat_capacity_that_carries_half_the_heat": 2.4}, "heat_carriers_along_the_best_direction": {"median_speed_km_per_s": 2.2, "median_lifetime_ps": 3.6, "percent_of_heat_capacity_that_carries_half_the_heat": 1.5}, "heat_carriers_along_the_worst_direction": {"median_speed_km_per_s": 1.6, "median_lifetime_ps": 4.7, "percent_of_heat_capacity_that_carries_half_the_heat": 0.77}, "frequency_below_which_heat_is_carried_cm-1": {"50%": 74, "90%": 273}, "percent_of_heat_by_frequency_cm-1": {"0 to 50": 26, "50 to 100": 45, "100 to 150": 10, "150 to 200": 7, "200 to 250": 2, "250 to 300": 5, "300 to 350": 2, "over 350": 4}, "percent_of_heat_by_branch": {"1": 21, "2": 26, "3": 27, "4": 2, "5": 1, "6": 5, "7 to 27": 19}, "modes_that_carry_the_most_heat": [{"branch": 3, "at": "q = (1/11, 0, 0)", "equivalent_wavevectors": 6, "frequency_cm-1": 44, "speed_km_per_s": 6.5, "lifetime_ps": 16, "percent_of_heat": 6.1}, {"branch": 3, "at": "q = (1/11, 0, 1/11)", "equivalent_wavevectors": 12, "frequency_cm-1": 51, "speed_km_per_s": 6.0, "lifetime_ps": 6.4, "percent_of_heat": 3.5}, {"branch": 2, "at": "q = (1/11, 0, 1/11)", "equivalent_wavevectors": 12, "frequency_cm-1": 26, "speed_km_per_s": 3.4, "lifetime_ps": 15, "percent_of_heat": 2.6}, {"branch": 3, "at": "q = (0, 0, 1/11)", "equivalent_wavevectors": 2, "frequency_cm-1": 24, "speed_km_per_s": 4.2, "lifetime_ps": 46, "percent_of_heat": 2.1}, {"branch": 1, "at": "q = (1/11, 0, 1/11)", "equivalent_wavevectors": 12, "frequency_cm-1": 24, "speed_km_per_s": 2.7, "lifetime_ps": 20, "percent_of_heat": 2.1}, {"branch": 2, "at": "q = (1/11, 1/11, 0)", "equivalent_wavevectors": 6, "frequency_cm-1": 36, "speed_km_per_s": 3.2, "lifetime_ps": 20, "percent_of_heat": 1.4}, {"branch": 3, "at": "q = (1/11, 1/11, 0)", "equivalent_wavevectors": 6, "frequency_cm-1": 75, "speed_km_per_s": 5.9, "lifetime_ps": 6.0, "percent_of_heat": 1.4}, {"branch": 3, "at": "q = (1/11, 0, 2/11)", "equivalent_wavevectors": 12, "frequency_cm-1": 63, "speed_km_per_s": 4.9, "lifetime_ps": 4.8, "percent_of_heat": 1.4}], "heat_capacity_weighted_anharmonic_linewidth_percent_of_frequency": 2.9, "cubic_forces_at_classical_thermal_displacements_percent_of_harmonic": 23, "four_phonon_percent_of_heat_carrying_phonons_scattering": 12, "tunnelling_percent_of_conductivity": 11}, "structure": {"cell": {"a": 5.216, "c": 5.254}, "sites": [["Sr", "1a", 0, 0, 0], ["Ru", "2d", "1/3", "2/3", 0.5], ["O", "6k", 0.379, 0, 0.2998]], "relaxed_in": "r²SCAN", "starting_structure": "a calculated one from the Materials Project"}, "ground_state": {"method": "r²SCAN", "program": "dft", "energy_above_hull_meV_per_atom": 0, "magnetic_order": "antiferromagnetic"}, "notes_on_the_results": {"notes": ["The conductivity would be 13% higher without four-phonon scattering, and unchanged in the relaxation-time approximation.", "Our own correction for the longest sound waves, which phono3py's mesh samples poorly, gives 7% of the conductivity.", "A separate calculation of its harmonic spectrum, by frozen waves, found no imaginary mode at its own wavevectors.", "The remaining notes are on the crystal's structure and ground state.", "Without a U, the gap in r²SCAN of a compound with moments on an open d shell can be several times too narrow.", "The ground state leaves out spin–orbit coupling, which is strong on Ru, and can change or remove the moments, and with them the order and any gap."]}, "run_times": {"this_property": ["Drawing of randomly displaced supercells: 1 s on 4 vCPUs (AMD EPYC).", "r²SCAN single point, 56 runs (spin-polarised): from 22 s (54 atoms, 2×2×2 k-mesh) to 6.7 min (90 atoms, 12 k-points) on 16 vCPUs, summing to 1.9 h.", "PBEsol+U single point, 2 runs (18 atoms, spin-polarised): 14 s (196 k-points) and 15 s (48 k-points) on 4 vCPUs (AMD EPYC).", "PBEsol+U relaxation (18 atoms, 48 k-points, spin-polarised, 4 steps): 24 s on 4 vCPUs (AMD EPYC).", "PBEsol+U single point with band energies, 3 runs (18 atoms, 196 k-points, spin-polarised): from 7 s (bands at 36 k-points) to 22 s (bands at 16 k-points) on 16 vCPUs, summing to 39 s.", "PBEsol+U DFPT permittivity and Born charges with their ground state (18 atoms, 108 k-points, 144-point k-mesh for the field's response in a reduced basis, spin-polarised): 85 s on 16 vCPUs (AMD EPYC).", "phono3py and FourPhonon, phonon Boltzmann transport with three-phonon scattering and randomly sampled four-phonon processes, after a fit of force constants to given forces (9 atoms, 1,331 three-phonon q-points): 6.6 min on 16 vCPUs (AMD EPYC).", "Together these used 32 vCPU-hours."]}}